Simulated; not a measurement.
{"formula": "La6Ag2In", "space_group": "Immm", "property": "electric field gradients and quadrupole couplings", "method": {"name": "r²SCAN", "program": "dft", "known_error": "In our tests on 74 crystals, 83 quadrupole couplings of various elements lay typically 10% from the measured ones, and within 25% four times in five, though small ones can be far off."}, "notes": ["The gradients are for atoms at rest. Vzz is the tensor's principal value of largest size. A coupling is the size of eQVzz/h, for the isotope's tabulated quadrupole moment Q (Stone, IAEA, INDC(NDS)-0833, 2021). A site's number counts its element's sites in the structure's order.", "Spin–orbit coupling is left out, which can move the gradients at and beside In. In our tests it moved some heavy elements' by next to nothing, and Bi's in Bi₂Se₃ by over half."], "caution": "Some of these results are doubtful; see the notes after them.", "values": {"sites": {"La1": {"Vzz_1e21_V_per_m2": 12.0, "asymmetry": 0.37, "isotope": "139La", "quadrupole_coupling_size_MHz": 59.9, "highest_NQR_line_MHz": 12.7}, "La2": {"Vzz_1e21_V_per_m2": -6.53, "asymmetry": 0.03, "isotope": "139La", "quadrupole_coupling_size_MHz": 32.5, "highest_NQR_line_MHz": 6.97}, "La3": {"Vzz_1e21_V_per_m2": -9.35, "asymmetry": 0.46, "isotope": "139La", "quadrupole_coupling_size_MHz": 46.6, "highest_NQR_line_MHz": 9.76}, "Ag1": {"Vzz_1e21_V_per_m2": 8.89, "asymmetry": 0.72}, "Ag2": {"Vzz_1e21_V_per_m2": -8.11, "asymmetry": 0.07}, "In1": {"Vzz_1e21_V_per_m2": 4.8, "asymmetry": 0.92, "Vzz_axis": "along b", "isotope": "115In", "quadrupole_coupling_size_MHz": 89.6, "highest_NQR_line_MHz": 13.9}, "In2": {"Vzz_1e21_V_per_m2": -3.76, "asymmetry": 0.37, "Vzz_axis": "along b", "isotope": "115In", "quadrupole_coupling_size_MHz": 70.2, "highest_NQR_line_MHz": 11.6}}}, "structure": {"cell": {"a": 10.298, "b": 10.579, "c": 10.752}, "sites": [["La", "8l", 0, 0.3007, 0.2442], ["La", "8m", 0.2204, 0, 0.1778], ["La", "8n", 0.2726, 0.3176, 0], ["Ag", "4g", 0, 0.1382, 0], ["Ag", "4i", 0, 0, 0.3712], ["In", "2b", 0, 0.5, 0.5], ["In", "2d", 0.5, 0, 0.5]], "relaxed_in": "r²SCAN", "starting_structure": "a calculated one from the Alexandria database"}, "ground_state": {"method": "r²SCAN", "program": "dft", "energy_above_hull_meV_per_atom": 53, "magnetic_order": "none"}, "notes_on_the_results": {"notes": ["By Löwdin's projections, In1's p orbital along the axis of Vzz holds 0.84 electrons, and the two across it 0.81 each on average; In2's p orbital along the axis of Vzz holds 0.80 electrons, and the two across it 0.78 each on average. These counts move charge from anions to cations, so they compare only between sites with like neighbours, and to about 0.03 electron. In our tests an imbalance of under 0.2 electron followed the gradient poorly.", "At La1, La2, La3, Ag1 and Ag2, a coarser mesh of k-points may change the gradient by up to a quarter, or by 0.04 × 10²¹ V/m² where it is small.", "Where the asymmetry is near 1, Vzz's sign and axis say little."]}, "run_times": {"this_property": ["r²SCAN single point with electric field gradients, 2 runs (18 atoms): 32 s (192 k-points) and 41 s (7×7×7 k-mesh) on 16 vCPUs (Intel Xeon).", "r²SCAN single point (18 atoms, 192 k-points): 46 s on 16 vCPUs (Intel Xeon).", "Together these used 32 vCPU-minutes."]}}